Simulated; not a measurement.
{"formula": "Ag3RuO4", "space_group": "P-1", "property": "relaxed structure and formation energy", "method": {"name": "r²SCAN", "program": "dft", "known_error": "On oxides and halides in our tests, it missed measured formation enthalpies by 0.07 eV per atom and volumes by 1% on average. Its competing phases and elements may have used any of our builds. Put on one zero, their energies agreed within 0.13 meV per atom in nine of ten, but about one magnetic run in fifty ended in another state."}, "notes": ["The hull is built from a list of measured and predicted phases of these elements, in the same method. Most of those were relaxed by a learned potential and then loosely by DFT, which in a few left the potential's cell as it was.", "In our tests the cohesive energies of 22 transition metals missed by 0.4 eV per atom on average, and a compound carries its elements' errors in proportion.", "A label such as Ag1 counts that element's sites, in the structure's order.", "The formation energy is relative to fcc Ag, hcp Ru and O₂ molecules.", "Its gap is called direct or indirect in the zone of the magnetic cell, which is twice as large as the crystal's primitive cell and folds its bands.", "The calculation leaves out spin–orbit coupling, which is strong on Ru, and can change or remove the moments, and with them the order and any gap.", "r²SCAN can choose the wrong magnetic order, or give one to a crystal that really has none."], "caution": "Some of these results are doubtful; see the notes after them.", "structure": {"cell": {"a": 8.975, "b": 9.061, "c": 12.087, "alpha": 103.61, "beta": 108.19, "gamma": 104.89}, "sites": [["Ag", "1a", 0, 0, 0], ["Ag", "1e", 0.5, 0.5, 0], ["Ag", "1f", 0.5, 0, 0.5], ["Ag", "1g", 0, 0.5, 0.5], ["Ag", "2i", 0.0414, 0.0493, 0.7388], ["Ag", "2i", 0.0923, 0.2975, 0.2342], ["Ag", "2i", 0.1349, 0.3696, 0.0085], ["Ag", "2i", 0.1359, 0.882, 0.5109], ["Ag", "2i", 0.1501, 0.3992, 0.7527], ["Ag", "2i", 0.1875, 0.691, 0.2406], ["Ag", "2i", 0.2818, 0.7973, 0.7211], ["Ag", "2i", 0.2853, 0.0212, 0.2517], ["Ag", "2i", 0.4282, 0.4358, 0.22], ["Ag", "2i", 0.4379, 0.1452, 0.7349], ["Ru", "2i", 0.253, 0.2815, 0.5175], ["Ru", "2i", 0.2645, 0.7357, 0.9846], ["Ru", "2i", 0.3742, 0.0981, 0.9993], ["Ru", "2i", 0.3981, 0.6213, 0.4996], ["O", "2i", 0.0332, 0.2726, 0.4241], ["O", "2i", 0.08, 0.5655, 0.8577], ["O", "2i", 0.14, 0.7809, 0.0826], ["O", "2i", 0.1903, 0.6006, 0.3915], ["O", "2i", 0.2008, 0.8825, 0.8923], ["O", "2i", 0.2029, 0.0607, 0.4209], ["O", "2i", 0.2098, 0.225, 0.6461], ["O", "2i", 0.2693, 0.1533, 0.1068], ["O", "2i", 0.2792, 0.1943, 0.8921], ["O", "2i", 0.319, 0.5244, 0.6069], ["O", "2i", 0.3522, 0.612, 0.0793], ["O", "2i", 0.3581, 0.3785, 0.409], ["O", "2i", 0.4196, 0.719, 0.8953], ["O", "2i", 0.4448, 0.8331, 0.6018], ["O", "2i", 0.4707, 0.9484, 0.0912], ["O", "2i", 0.4938, 0.3153, 0.6096]], "relaxed_in": "r²SCAN", "before_relaxation": {"source": "a calculated one from the Materials Project", "space_group": "C2/c", "cell": {"a": 13.992, "b": 11.506, "c": 12.719, "beta": 120.25}, "sites": [["Ag", "4a", 0, 0, 0], ["Ag", "4b", 0, 0.5, 0], ["Ag", "4e", 0, 0.0489, 0.25], ["Ag", "4e", 0, 0.6021, 0.25], ["Ag", "8f", 0.1192, 0.1751, 0.7612], ["Ag", "8f", 0.1265, 0.3311, 0.2251], ["Ag", "8f", 0.1343, 0.2513, 0.0106], ["Ag", "8f", 0.2192, 0.0887, 0.2286], ["Ru", "8f", 0.1353, 0.2424, 0.5013], ["Ru", "8f", 0.2345, 0.4863, 0.4918], ["O", "8f", 0.0041, 0.1741, 0.1056], ["O", "8f", 0.0954, 0.3819, 0.4005], ["O", "8f", 0.1017, 0.2951, 0.6178], ["O", "8f", 0.1263, 0.0715, 0.9146], ["O", "8f", 0.1752, 0.398, 0.8694], ["O", "8f", 0.1756, 0.4533, 0.0903], ["O", "8f", 0.2064, 0.0995, 0.602], ["O", "8f", 0.2107, 0.1697, 0.4089]]}}, "values": {"formation_energy_eV_per_atom": -0.533, "energy_above_hull_meV_per_atom": 23, "cohesive_energy_eV_per_atom": 3.82, "band_gap_eV": 0.54, "gap_is_direct": false, "least_direct_gap_eV": 0.57, "density_g_per_cm3": 7.66, "volume_Å3_per_atom": 13.24, "magnetic_order": "antiferromagnetic", "kind_of_order_is_decided_in_this_method": true, "net_moment_μB_per_formula_unit": 0.0, "dimensions_of_bonding": 3, "is_polar": false, "nearest_neighbours_Å": {"Ru–O": 1.84, "Ag–O": 2.08}, "neighbours": {"Ag1": "6 O (2 at 2.22, 2 at 2.81 and 2 at 2.82 Å, the nearest two 180° apart) and 2 Ag at 3.12 Å", "Ag2": "6 O (2 at 2.18, 2 at 2.68 and 2 at 2.72 Å, the nearest two 180° apart) and 2 Ag at 3.07 Å", "Ag3": "6 O (2 at 2.22, 2 at 2.78 and 2 at 2.88 Å, the nearest two 180° apart) and 4 Ag (2 at 3.10 and 2 at 3.12 Å)", "Ag4": "6 O (2 at 2.18, 2 at 2.57 and 2 at 2.67 Å, the nearest two 180° apart) and 2 Ag at 3.11 Å", "Ag5 and Ag10": "5 O (2 at 2.16 to 2.21 and 3 at 2.57 to 2.92 Å, the nearest two 170 to 171° apart) and 5 Ag at 2.85 to 3.35 Å [more O from 3.41 Å]", "Ag6": "6 O at 2.39 to 2.87 Å and 4 Ag at 3.03 to 3.20 Å", "Ag7, Ag8 and Ag9": "6 O (2 at 2.08 to 2.29 and 4 at 2.71 to 3.01 Å, the nearest two 151 to 177° apart) and 2 Ag at 2.84 to 3.07 Å [more O from 3.52 Å]", "Ag11 and Ag13": "6 O at 2.37 to 2.69 Å and 3 Ag at 2.84 to 3.11 Å", "Ag12": "5 O (4 at 2.31 to 2.37 and 1 at 2.99 Å) and 3 Ag (1 at 2.85, 1 at 2.88 and 1 at 3.10 Å) [1 more O at 3.12 Å]", "Ag14": "6 O at 2.37 to 2.93 Å and 5 Ag at 3.04 to 3.20 Å [2 more O at 3.50 to 3.53 Å]", "Ru1, Ru2, Ru3 and Ru4": "6 O at 1.84 to 2.13 Å [RuO₆ octahedron, uneven bonds, angles 78 to 98°]", "O1": "1 Ru at 1.91 Å and 5 Ag (2 at 2.18 to 2.25 and 3 at 2.56 to 2.88 Å)", "O2, O4 and O7": "1 Ru at 1.84 to 1.87 Å and 5 Ag (1 at 2.08 to 2.16 and 4 at 2.37 to 3.01 Å)", "O3 and O6": "1 Ru at 1.91 to 1.92 Å and 4 Ag (3 at 2.20 to 2.37 and 1 at 2.78 to 2.82 Å)", "O5 and O16": "2 Ru at 1.97 to 2.01 Å (103° apart) and 4 Ag (2 at 2.43 to 2.47 and 2 at 2.81 to 2.92 Å)", "O8 and O14": "1 Ru at 1.88 Å and 5 Ag (3 at 2.22 to 2.39 and 2 at 2.84 to 2.93 Å)", "O9": "1 Ru at 1.84 Å and 5 Ag (1 at 2.16 and 4 at 2.68 to 3.00 Å)", "O10 and O13": "2 Ru at 1.94 to 2.04 Å (103 to 104° apart) and 4 Ag at 2.43 to 2.94 Å", "O11": "1 Ru at 1.92 Å and 5 Ag at 2.18 to 2.86 Å", "O12": "3 Ru (1 at 2.07, 1 at 2.09 and 1 at 2.12 Å) and 2 Ag at 2.43 and 2.68 Å", "O15": "3 Ru (2 at 2.08 and 1 at 2.13 Å) and 3 Ag (1 at 2.44, 1 at 2.67 and 1 at 2.99 Å)"}, "shortest_distances_of_other_pairs_Å": {"Ru–Ru": 3.11, "Ag–Ru": 3.25}, "lowest_mixture_of_other_formulas": [{"formula": "AgRuO3", "space_group": "R-3c", "share_of_atoms": 0.625, "formation_energy_eV_per_atom": -0.802, "structure_is_from": "our own calculations"}, {"formula": "Ag2O", "space_group": "Pn-3m", "share_of_atoms": 0.375, "formation_energy_eV_per_atom": -0.148, "structure_is_from": "the Materials Project"}], "energy_above_that_mixture_meV_per_atom": 23}, "measured": ["Measured on Ag3RuO4 (P4122): volume 13.28 Å³/atom (293 K, diffraction)."], "notes_on_the_results": {"notes": ["DFT reaches this structure both by itself and after a learned potential has taken the relaxation's first steps. No distortion of lower symmetry was looked for, except any that an order of spins or orbitals brings, so the crystal may be unstable against one.", "The crystal's relaxation began in space group C2/c with 64 atoms in the primitive cell, and didn't keep that symmetry.", "Through its 5 to 6 O, each Ag shares edges with 4 to 10 Ag and 2 to 4 Ru, and corners with 2 to 8 Ag (Ag–O–Ag 73 to 159°) and 0 to 4 Ru. Through its 6 O, each Ru shares edges with 8 to 10 Ag and 2 to 3 Ru, and corners with 5 to 6 Ag.", "Another structure of this formula, a measured one (COD 2014613) in space group P4_122, lies 7 meV per atom below the crystal. That structure has a formation energy of −0.540 eV per atom and 13.4 Å³ per atom, and is listed with 32 atoms in its primitive cell. On its own mesh of k-points, that structure's gap is 0.8 eV in r²SCAN (a full calculation may find another magnetic order, and a gap that differs by about 1 eV).", "Without a U, the gap in r²SCAN of a compound with moments on an open d shell can be several times too narrow."]}, "run_times": {"relaxation_and_ground_state": ["The learned potential PET-MAD, first guess at the structure, which DFT may not use (64 atoms): 31 s on 4 vCPUs (Intel Xeon).", "r²SCAN single point, 2 runs (64 atoms, 12 k-points, spin-polarised): 58 s to 1.9 min each on 4 vCPUs (Intel Xeon).", "r²SCAN single point, 31 runs: from 27 s (64 atoms, 36 k-points, spin-polarised, light settings) to 9.7 min (128 atoms, 64 k-points, spin-polarised) on 16 vCPUs, summing to 49 min.", "r²SCAN relaxation, 2 runs (64 atoms, spin-polarised): 6 s (48 k-points, 2 steps) and 12 s (45 k-points, 11 steps) on one H100 GPU.", "r²SCAN relaxation, 4 runs (spin-polarised): from 57 s (64 atoms, 18 k-points, 7 steps) to 6.0 min (128 atoms, 18 k-points, 11 steps) on 16 vCPUs, summing to 12 min.", "r²SCAN single point with band energies, 3 runs (128 atoms, 64 k-points, spin-polarised): from 7.8 min to 21 min (both of those: bands at 34 k-points) on 16 vCPUs, summing to 42 min.", "Together these used 28 vCPU-hours and 18 s of an H100."]}}